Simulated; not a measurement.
{"formula": "CuScSnSe3", "space_group": "P2_1/m", "property": "band gap", "method": {"name": "HSE06, without phonons or spin–orbit coupling, but for the values that name the coupling", "program": "dft", "known_error": "In our tests on 80 compounds of Cu or Ag, HSE06 missed the measured gap by 0.35 eV on average, and was usually too narrow."}, "notes": ["HSE06's band edges were sought on its k-mesh, at points where the ground state's bands lie at or near their edges, and where its own levels pointed to a narrower gap. So a place that symmetry doesn't fix is usually taken from those bands, and is only rough.", "The change that spin–orbit coupling makes to the gap is from HSE06 made self-consistent with it.", "Coordinates of k are in the reciprocal axes of the conventional cell."], "caution": "The crystal's structure or ground state is in some doubt; see the notes after the results.", "values": {"band_gap_eV": 1.56, "gap_type": "indirect", "valence_top_at": "near k = (0.37, 0.06, −0.4)", "conduction_bottom_at": "zone-boundary point k = (0, 0.5, 0)", "least_direct_gap_eV": 1.73, "least_direct_gap_at": "near k = (0.01, 0, 0.22)", "band_gap_with_spin_orbit_eV": 1.51, "least_direct_gap_with_spin_orbit_eV": 1.71}, "structure": {"cell": {"a": 8.185, "b": 3.919, "c": 8.803, "beta": 104.96}, "sites": [["Cu", "2e", 0.0794, 0.25, 0.0819], ["Sc", "2e", 0.6763, 0.25, 0.6658], ["Sn", "2e", 0.1963, 0.25, 0.7407], ["Se", "2e", 0.1046, 0.25, 0.3661], ["Se", "2e", 0.5601, 0.25, 0.3437], ["Se", "2e", 0.7626, 0.25, 0.9809]], "relaxed_in": "r²SCAN", "starting_structure": "a calculated one from the Open Quantum Materials Database"}, "ground_state": {"method": "r²SCAN", "program": "dft", "energy_above_hull_meV_per_atom": 51, "band_gap_eV": 1.0, "band_gap_with_spin_orbit_eV": 0.98, "magnetic_order": "none"}, "notes_on_the_results": {"notes": ["The remaining notes are on the crystal's structure and ground state.", "The crystal's relaxation moved far from the starting structure."]}, "run_times": {"this_property": ["HSE06 single point with band energies, 2 runs (12 atoms): 25 s (18 k-points, bands at 3 k-points) and 49 s (70 k-points, bands at 7 k-points) on 16 vCPUs (Intel Xeon).", "HSE06+SOC single point with band energies (12 atoms, 18 k-points, bands at 3 k-points): 1.9 min on 32 vCPUs (Intel Xeon).", "Together these used 81 vCPU-minutes."]}}